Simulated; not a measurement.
{"step": "MoF6* → MoF5* + F*", "covered_by": "F*, 8 in the cell, or 7.1 a nm²", "face": "Mo(110)", "about": "Part of a network of reactions for the thermal atomic layer deposition of Mo on itself. The slab was cut from the crystal at rev-vdW-DF2's lattice (a = 3.149 Å), and is 6.7 Å thick, with its lowest 50% of atoms held. In rev-vdW-DF2's tests of this slab with Cl, CO and an adatom, a finer k-mesh than the energies' moved an energy of adsorption by up to 0.03 eV (1.5%), a wider cell (where the site was the same) by 0.02 eV (0.8%), and more held layers by 0.02 eV (0.9%), where the percentages are of those energies' mean size. ", "method": "Plane-wave PAW DFT in our DFT code. rev-vdW-DF2 made the structures and vibrations, from starts that learned potentials proposed, and r²SCAN+rVV10, optB88-vdW and RPBE are single points on those structures. optB88-vdW is close kin to rev-vdW-DF2, so their agreement shows little. RPBE has no dispersion, so it binds large fragments too weakly, to the slab and to each other. A star marks what is adsorbed. Energies are electronic, with no zero-point energy unless they say so. PET-MAD ran with D3 dispersion. The slab is Mo64, with its lowest 32 atoms held, in a cell of 1.12 nm² by 25 Å, with a dipole correction. Its k-mesh is 2×2 shifted for structures and 3×3 for energies, which are extrapolated from a Gaussian smearing of 0.2 eV. Each energy had a search for lower electronic states. rev-vdW-DF2's also tested for a magnet, and the other methods have spin only where it found one. In a bond or a structure the slab's atoms are marked (s) and the layer's (l), and z is from the slab's highest atom under the layer alone. Atoms count as bonded within 1.22 times the sum of their covalent radii plus 0.1 Å, and hollows of different stacking aren't told apart. Wavenumbers are with the slab held still, so by the reduced mass the stretch of a bond to one of its atoms is too low, by up to about half where that atom is much the lighter. The layer is held still too, so the stretch of a heavy atom's bond to one of its light atoms can be several times too low. The layer's copies are spectators, and whatever the equation names is added to them. Every structure has that same count, which stay whole on the slab but are arranged anew, and its energy is taken against the layer alone, as its own search arranged it, which needn't be the lowest way. What is added can squeeze the spectators into the rest of a small cell, which can cost more than on a wide face at this coverage. Only a metal atom that is added, bare or in a complex, may bond to spectators, and not if one of its ligands is their like. Any other bond to one counts as another species, and so as another step. Whether such a layer would form, or last at a process's temperature, isn't tested here. Each reactant and product is at its lowest found, in a cell of its own with the whole layer. But MoF6* was sought by landing the free molecule, so a lower form may lie behind a barrier. A path may pass through such a form, and the values still count from the given one.", "the_layer_alone_in_rev-vdW-DF2": {"copies_by_their_bonds": {"F to 2 Mo": 8}}, "search": "The learned potential PET-MAD began 18 scans and 40 guesses with the bonds half made, tried tops in 96 further arrangements of the spectators, and refined the lowest. DFT tried 2 of its lowest paths, and a lower one may exist. Moves between sites, of the spectators too, are taken to be faster than the step.", "known_errors": ["Against 15 barriers of small molecules on Ru, Rh, Ir and NiAl, derived from measurements (three are those of functionals that match molecular beams, one of them RPBE), the mean absolute error was 0.41 eV (46% of the mean size) in rev-vdW-DF2, 0.50 (55%) in r²SCAN+rVV10, 0.35 (39%) in optB88-vdW and 0.16 (18%) in RPBE. On average rev-vdW-DF2 put the 7 from the gas 0.56 eV (77%) too low, the 5 splittings on the surface 0.29 eV (31%) too low and the 3 recombinations 0.28 eV (22%) too high. In rev-vdW-DF2, 29 differences between them of over 0.2 eV (0.87 on average) were 58% off, and 86% had the right sign. So rev-vdW-DF2 missed our pass mark (0.2 eV and 25%, with differences under 50% off and 85% right in sign). RPBE met it. Trends between faces are barely tested. No measured case had a halogen, a precursor or a large ligand, or was on Mo or a silicide.", "In all 26 whole reactions that were checked against tabulated enthalpies (of metal halides, carbonyls and RuO₄), all four methods put the way from the gaseous precursor to the film too far uphill, by a mean 1.6 to 1.9 eV a molecule (47% to 57% of the mean size). Their spread doesn't show this error, and how it's shared among the steps is unknown.", "That check is of clean faces. Among spectators only two values were checked, water's binding among O on Ru and CO's barrier to burning among O on Rh (with 0.44 of a layer, against the measured 0.5), and the mean absolute error was 0.18 eV (20% of the mean size) in rev-vdW-DF2, 0.33 (37%) in r²SCAN+rVV10, 0.18 (21%) in optB88-vdW and 0.27 (30%) in RPBE. These are too few for a pass.", "A lower arrangement may exist. A fragment that is no step's reactant has seldom had such a start.", "Of 161 random states and tops on covered faces, a search twice as long from another seed found one lower by over 0.1 eV for 29 (18%), by 1.12 eV at most, and only a higher one for 25. It found one for 1 of the 2 that had none.", "In 14 random cases with no spin in the narrower cells, VASP's r²SCAN+rVV10 gave the saddles' heights over their two ends within 0.008 eV of this program's on average (1.0% of their mean size), and 0.04 eV at worst."], "outcome": "On the lowest proposed path DFT found no saddle, and its start relaxed straight to the products. The top is no stationary point: DFT relaxed it with its reacting coordinates held where PET-MAD's path was highest, and with springs on any other bond within the adsorbate that was about to part.", "top_above_the_reactants_eV": {"covered": {"optB88-vdW": 0.07, "RPBE": 0.73}, "clean": {"r²SCAN+rVV10": 0.56, "optB88-vdW": 0.61, "RPBE": 0.3}}, "top_above_the_free_molecule_eV": {"covered": {"r²SCAN+rVV10": -2.97, "optB88-vdW": -2.0, "RPBE": 0.14, "signs": "differ, but only by RPBE's"}, "clean": {"r²SCAN+rVV10": -2.82, "optB88-vdW": -2.2, "RPBE": -1.16}}, "top_above_the_products_eV": {"covered": {"r²SCAN+rVV10": 1.75, "optB88-vdW": 1.54, "RPBE": 1.73}, "clean": {"r²SCAN+rVV10": 2.48, "optB88-vdW": 2.42, "RPBE": 1.92}}, "reaction_energy_eV": {"covered": {"rev-vdW-DF2": -1.63, "r²SCAN+rVV10": -1.78, "optB88-vdW": -1.47, "RPBE": -1.0, "range": "0.78 eV, 53% of their mean size (0.31 eV without RPBE)", "signs": "agree"}, "clean": {"rev-vdW-DF2": -1.88, "r²SCAN+rVV10": -1.93, "optB88-vdW": -1.82, "RPBE": -1.62}}, "entrance": "PET-MAD pressed the molecule through the layer onto the slab and lifted it off in several ways, and DFT relaxed only the highest point of the lowest one or two, with the height of its centre held and springs that keep its bonds from stretching far, which can raise it. A point whose layer then moved by over 0.8 Å is passed over, so the easiest way in may be lower. It lay 3.9 Å from the slab, and at -0.28 eV against the free molecule in rev-vdW-DF2. So no clear barrier over the gas was seen, but the potential may hide one further in.", "rates": {"about": "By transition-state theory, at kT/h over the highest in free energy of the top and the two sides, with no tunnelling, diffusion or count of equivalent paths. Where two fragments meet, a constant is per site, and is to be multiplied by both coverages. The adsorbate's atoms vibrate harmonically on a rigid slab, with imaginary modes and those under 50 cm⁻¹ raised to that, which understates the entropy of what is loosely bound. They leave out the layer's own vibrations and the entropy of its arrangements.", "°C": [200, 300, 400], "forward": {"rev-vdW-DF2_zero_point_change_to_the_top_eV": 0.01, "rev-vdW-DF2_prefactor_over_the_top_at_300_°C_per_s": "6.2e+10", "log10_rate_constant_per_s": {"rev-vdW-DF2": [11.0, 11.0, 10.9], "r²SCAN+rVV10": [11.0, 11.0, 10.9], "optB88-vdW": [10.0, 10.1, 10.2], "RPBE": [3.0, 4.3, 5.2], "range": [8.0, 6.7, 5.7], "range_without_RPBE": [1.0, 0.9, 0.7]}}, "backward": {"rev-vdW-DF2_zero_point_change_to_the_top_eV": 0.0, "rev-vdW-DF2_prefactor_over_the_top_at_300_°C_per_s": "1.9e+12", "log10_rate_constant_per_s": {"rev-vdW-DF2": [-4.8, -1.8, 0.3], "r²SCAN+rVV10": [-6.4, -3.1, -0.8], "optB88-vdW": [-4.1, -1.2, 0.8], "RPBE": [-6.1, -2.9, -0.7], "range": [2.3, 1.9, 1.6], "range_without_RPBE": [2.3, 1.9, 1.6]}}, "from_the_gas": {"about": "Of an ideal gas that is trapped at every collision, and then either leaves or takes this step, on 15 sites a nm². It assumes a free way to where the path begins, which may be a ready hole in the layer, so the real chance may be orders of magnitude lower.", "collisions_per_site_and_s_at_10_Pa": [5600.0, 5100.0, 4700.0], "log10_chance_per_collision_if_the_way_in_is_free": {"rev-vdW-DF2": [0.0, 0.0, 0.0], "r²SCAN+rVV10": [0.0, 0.0, 0.0], "optB88-vdW": [0.0, 0.0, 0.0], "RPBE": [-6.4, -6.0, -5.7], "range": [6.4, 6.0, 5.7], "range_without_RPBE": [0.0, 0.0, 0.0]}}}, "in_rev-vdW-DF2": {"apart": {"MoF6*": "F to 1 Mo (×3)", "MoF5*": "Mo to 4 Mo; F to 1 Mo (×4)", "F*": "F to 2 Mo"}, "along_the_path": {"top": {"eV_against_the_top_on_the_structures_mesh": 0.0, "parting_Mo1–F5_Å": 2.23, "bonded": "Mo to 3 Mo; F to 1 Mo (×4); F to 2 Mo"}, "after": {"eV_against_the_top_on_the_structures_mesh": -1.09, "parting_Mo1–F5_Å": 3.37, "bonded": "Mo to 4 Mo; F to 1 Mo (×3); F to 2 Mo (×2)"}}, "at_the_top": {"bonds_to_the_slab_Å": {"Mo1–Mo(s)": [2.55, 2.78, 2.79], "F2–Mo(s)": [2.19], "F3–Mo(s)": [2.17], "F5–Mo(s)": [2.14], "F6–Mo(s)": [2.15, 2.42], "F7–Mo(s)": [2.19]}, "own_bonds_Å": {"Mo1–F2": 2.03, "Mo1–F3": 2.03, "Mo1–F4": 1.92, "Mo1–F5": 2.23, "Mo1–F6": 2.17, "Mo1–F7": 1.98}, "bader_charge_e": -1.94, "bader_charges_e": {"Mo1": 1.9, "F2": -0.64, "F3": -0.64, "F4": -0.59, "F5": -0.67, "F6": -0.67, "F7": -0.63}, "work_function_eV": {"the_layer_alone": 5.54, "with_it": 6.35}, "wavenumbers_cm-1": "50 60 85 103 142 171 187 211 223 250 287 296 298 326 340 348 387 449 453 493 604", "to_the_nearest_spectators_Å": ["F6–F(l) 2.59", "F5–F(l) 2.86", "F2–F(l) 3.26"], "structure_Å": "Mo1 0.00 0.00 2.10; F2 1.03 1.75 2.17; F3 0.34 -1.99 1.96; F4 0.02 -0.29 4.00; F5 -1.95 -1.08 2.06; F6 2.14 -0.29 1.90; F7 -1.43 1.37 2.14; Mo(s) -0.27 -1.38 -0.03; Mo(s) -1.26 1.25 -0.04; Mo(s) 1.53 1.21 0.10; Mo(s) -2.79 -1.44 0.13; Mo(s) 2.61 -1.38 0.11; F(l) 3.10 -2.69 1.71; F(l) -4.51 -2.20 1.43; F(l) 0.52 4.93 1.64"}}, "notes": ["On the clean face, the saddle's mode hardly changes the reacting Mo–F distance, so it's mainly another motion, such as a turn, a slide or an approach to the slab.", "Past the top further bonds part, to give MoF4* + 2 F*, so the path doesn't end at the equation's products.", "The two faces' tops are bound in unlike ways, so their difference includes a change of path.", "Where a top lies below the reactants or the products, the barrier is only the rise to the higher of those."], "doubts": ["Some of these results are doubtful; see the notes after them."], "notes_on_the_results": {"doubts": ["In rev-vdW-DF2 2 of 5 starts of MoF6* didn't stay as they were. The lowest of those became MoF4* + 2 F*, 0.95 eV below the given state, which may be short-lived.", "On PET-MAD 12 of 56 starts of MoF5* broke up, so it may split where it reaches the slab, as most of those starts put it in a ready hole in the layer. Its state is only the lowest that stayed whole.", "In rev-vdW-DF2 4 of 5 starts of MoF5* on the clean face didn't stay as they were. The lowest of those became MoF4* + F*, 0.76 eV below the given state, which may be short-lived.", "On PET-MAD 55 of 64 starts of MoF5* on the clean face broke up, so it may split as it lands. Its state is only the lowest that stayed whole."]}, "run_times": ["a search for a fragment's layers with the learned potential PET-MAD (90 atoms): 5,253 s on 16 vCPUs (AMD EPYC).", "anneals by molecular dynamics, and relaxations with a learned potential, and not DFT (72 atoms): 98 s on one shared H100.", "relaxations with a learned potential, and not DFT (72 atoms): 1 s on one shared H100.", "rev-vdW-DF2 relaxation of a slab in our DFT code, 5 runs (72 atoms): 40 to 64 s each on 16 vCPUs (AMD EPYC).", "rev-vdW-DF2 single point on a slab in our DFT code, with a search for lower electronic states, 4 runs (72 to 79 atoms): 29 to 893 s each on 16 vCPUs (AMD EPYC, Intel Xeon).", "a search for a fragment's poses with the learned potential PET-MAD (71 atoms): 204 s on 16 vCPUs (AMD EPYC).", "a search for a step's saddles with the learned potential PET-MAD, 2 runs (71 to 79 atoms): 1,930 to 2,195 s each on 16 vCPUs (AMD EPYC, Intel Xeon).", "a search for a fragment's poses among spectators with the learned potential PET-MAD (79 atoms): 735 s on 16 vCPUs (Intel Xeon).", "rev-vdW-DF2 search for a saddle and its ends in our DFT code, with the learned potential PET-MAD choosing the steps (79 atoms): 2,612 s on 16 vCPUs (Intel Xeon).", "r²SCAN+rVV10 single point on a slab in our DFT code, with a search for lower electronic states, 2 runs (72 to 79 atoms): 157 to 174 s each on 16 vCPUs (AMD EPYC).", "optB88-vdW single point on a slab in our DFT code, with a search for lower electronic states, 2 runs (72 to 79 atoms): 69 to 79 s each on 16 vCPUs (AMD EPYC, Intel Xeon).", "RPBE single point on a slab in our DFT code, with a search for lower electronic states, 2 runs (72 to 79 atoms): 105 to 126 s each on 16 vCPUs (Intel Xeon).", "rev-vdW-DF2 force constants of an adsorbate by finite differences in our DFT code, 2 runs (79 atoms): 627 to 1,250 s each on 16 vCPUs (Intel Xeon)."]}